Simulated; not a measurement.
{"formula": "Sr2IrZn3Ge4", "space_group": "P-4m2", "property": "relaxed structure and formation energy", "method": {"name": "r²SCAN", "program": "dft", "known_error": "On alloys and other crystals with few anions or none in our tests, it missed measured formation enthalpies by 0.05 eV per atom and volumes by 1.5% on average. Its competing phases and elements may have used any of our builds. Put on one zero, their energies agreed within 0.13 meV per atom in nine of ten, but about one magnetic run in fifty ended in another state."}, "notes": ["A learned potential took the relaxation's first steps, and DFT finished it. No distortion of lower symmetry was looked for, except any that an order of spins or orbitals brings, so the crystal may be unstable against one.", "The values with spin–orbit coupling rest on a further run, with no atom moved. All the others leave it out.", "The hull is built from a list of measured and predicted phases of these elements, in the same method. Most of those were relaxed by a learned potential and then loosely by DFT, which in a few left the potential's cell as it was.", "In our tests the cohesive energies of 22 transition metals missed by 0.4 eV per atom on average, and a compound carries its elements' errors in proportion.", "The states at the Fermi level are averaged over about 0.1 eV.", "A label such as Zn1 counts that element's sites, in the structure's order.", "The formation energy is relative to fcc Sr (ferromagnetic in r²SCAN, unlike the real metal; the moments lower that metal by about 8 meV per Sr atom), fcc Ir, hcp Zn and diamond Ge.", "Our list of phases has no other structure of this formula, so none was compared."], "values": {"formation_energy_eV_per_atom": -0.404, "energy_above_hull_meV_per_atom": 94, "cohesive_energy_eV_per_atom": 3.47, "band_gap_eV": 0.0, "states_at_fermi_level_per_eV_per_atom": 0.43, "unenhanced_sommerfeld_coefficient_mJ_per_K2_per_mol_of_atoms": 1.02, "density_g_per_cm3": 7.17, "volume_Å3_per_atom": 19.79, "magnetic_order": "none", "formation_energy_with_spin_orbit_eV_per_atom": -0.402, "band_gap_with_spin_orbit_eV": 0.0, "states_at_fermi_level_with_spin_orbit_per_eV_per_atom": 0.44, "dimensions_of_bonding": 3, "is_polar": false, "nearest_neighbours_Å": {"Ir–Ge": 2.53, "Zn–Ge": 2.53, "Sr–Zn": 3.32}, "neighbours": {"Sr": "6 Zn (4 at 3.32 and 2 at 3.39 Å), 8 Ge (4 at 3.34 and 4 at 3.41 Å) and 2 Ir at 3.39 Å [1 more Ge at 3.89 Å]", "Ir": "4 Ge at 2.53 Å, 4 Zn at 3.08 Å and 4 Sr at 3.39 Å", "Zn1": "4 Ge at 2.53 Å, 4 Ir at 3.08 Å and 4 Sr at 3.39 Å", "Zn2": "5 Ge (1 at 2.54 and 4 at 2.58 Å) and 4 Sr at 3.32 Å", "Ge1 and Ge2": "4 Zn at 2.58 Å, 4 Ge at 3.08 Å and 4 Sr at 3.41 Å [distorted cuboctahedron]", "Ge3": "2 Ir at 2.53 Å, 3 Zn (2 at 2.53 and 1 at 2.54 Å) and 4 Sr at 3.34 Å [1 more Sr at 3.89 Å]"}, "lowest_mixture_of_other_formulas": [{"formula": "SrIrGe3", "space_group": "I4mm", "share_of_atoms": 0.382, "formation_energy_eV_per_atom": -0.576, "structure_is_from": "the Materials Project"}, {"formula": "SrZn2Ge2", "space_group": "I4/mmm", "share_of_atoms": 0.235, "formation_energy_eV_per_atom": -0.42, "structure_is_from": "the Materials Project"}, {"formula": "SrZnGe", "space_group": "P6_3/mmc", "share_of_atoms": 0.229, "formation_energy_eV_per_atom": -0.63, "structure_is_by_analogy": true}, {"formula": "Ir2Zn11", "space_group": "I-43m", "share_of_atoms": 0.153, "formation_energy_eV_per_atom": -0.225, "structure_is_from": "the Materials Project"}], "energy_above_that_mixture_meV_per_atom": 94}, "structure": {"cell": {"a": 4.352, "c": 10.449}, "sites": [["Sr", "2g", 0, 0.5, 0.2485], ["Ir", "1a", 0, 0, 0], ["Zn", "1b", 0.5, 0.5, 0], ["Zn", "2g", 0, 0.5, 0.633], ["Ge", "1c", 0.5, 0.5, 0.5], ["Ge", "1d", 0, 0, 0.5], ["Ge", "2g", 0, 0.5, 0.876]], "relaxed_in": "r²SCAN", "before_relaxation": {"source": "a calculated one from the Alexandria database", "space_group": "P-4m2", "cell": {"a": 4.374, "c": 10.651}, "sites": [["Sr", "2g", 0, 0.5, 0.246], ["Ir", "1a", 0, 0, 0], ["Zn", "1b", 0.5, 0.5, 0], ["Zn", "2g", 0, 0.5, 0.6354], ["Ge", "1c", 0.5, 0.5, 0.5], ["Ge", "1d", 0, 0, 0.5], ["Ge", "2g", 0, 0.5, 0.8758]]}}, "notes_on_the_results": {"notes": ["No lower state came from starting with parallel or opposed spins. The first, coarse run had moments, which died in the relaxation."]}, "run_times": {"relaxation_and_ground_state": ["The learned potential PET-MAD, first guess at the structure, which DFT may not use (10 atoms): 12 s on 4 vCPUs (AMD EPYC).", "r²SCAN single point, 9 runs (10 atoms): from 12 s (64 k-points, spin-polarised) to 28 s (432 k-points) on 4 vCPUs (AMD EPYC), summing to 2.7 min.", "r²SCAN single point, 3 runs (20 atoms, spin-polarised, light settings): from 15 s (98 k-points) to 16 s (100 k-points) on 16 vCPUs (AMD EPYC), summing to 46 s.", "r²SCAN relaxation, 3 runs (10 atoms, 6 steps): from 20 s (432 k-points) to 25 s (196 k-points, spin-polarised) on 16 vCPUs (AMD EPYC), summing to 67 s.", "r²SCAN single point with band energies (10 atoms, 256 k-points, bands at 115 k-points): 15 s on 16 vCPUs (AMD EPYC).", "r²SCAN single point with density of states (10 atoms, 147 k-points, 1,176-point k-mesh for the density of states): 16 s on 16 vCPUs (AMD EPYC).", "r²SCAN+SOC single point with density of states (10 atoms, 147 k-points, 1,176-point k-mesh for the density of states): 40 s on 16 vCPUs (AMD EPYC).", "Together these used 61 vCPU-minutes."]}}